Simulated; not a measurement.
{"formula": "Ba2H3Cl", "space_group": "P-3m1", "property": "refractive index and optical absorption", "method": {"name": "r²SCAN by independent particles, moved to HSE06's gap, without excitons, local fields, phonons or spin–orbit coupling", "program": "dft", "known_error": "In our tests on 54 crystals with direct gaps over 1.2 eV, it missed the refractive index measured below the gap by 3% on average, while Abbe numbers were about a quarter too high, and absorption near the edge was often only half the measured."}, "notes": ["The onsets share the error of HSE06's gap. In our tests on 150 semiconductors to which it gave 1 to 4 eV, HSE06 missed the measured gap by 0.3 eV on average, and was up to about 1 eV too narrow in ionic ones.", "The remaining notes are on the crystal's structure and ground state.", "The gap in r²SCAN is typically 20 to 30% too narrow, by our tests."], "values": {"refractive_index_at_long_wavelengths": 1.94, "electronic_permittivity": 3.77, "refractive_index_at_589_nm": 2.01, "refractive_index_at_589_nm_by_polarisation": {"across c": 2.04, "along c": 1.96}, "birefringence_at_long_wavelengths": 0.067, "birefringence_at_589_nm": 0.086, "abbe_number": 17, "onset_of_direct_absorption_at_1_per_μm_eV": 3.57, "onset_above_band_gap_eV": 0.54, "onset_of_direct_absorption_at_10_per_μm_eV": 3.88, "direct_absorption_at_589_nm_per_μm": 0, "efficiency_of_an_ideal_solar_cell_0.5_μm_thick_by_direct_absorption_percent": 0.9}, "structure": {"cell": {"a": 4.427, "c": 7.289}, "sites": [["Ba", "2d", "1/3", "2/3", 0.2064], ["H", "1a", 0, 0, 0], ["H", "2d", "1/3", "2/3", 0.8407], ["Cl", "1b", 0, 0, 0.5]], "relaxed_in": "r²SCAN", "starting_structure": "a calculated one, made by putting other elements into a structure from the Materials Project or the Crystallography Open Database and relaxing it with the learned potential PET-OMat"}, "ground_state": {"method": "r²SCAN", "program": "dft", "energy_above_hull_meV_per_atom": 3, "magnetic_order": "none"}, "notes_on_the_results": {"notes": ["Every transition is moved up by 0.44 eV, which makes the least direct gap 3.49 eV, as in HSE06. The band gap in HSE06 is 3.04 eV, and without phonons nothing is absorbed between the two.", "The transition across r²SCAN's least direct gap, at A, is weak: its Kane energy 2|p|²/m is 0.48 eV, as a mean over polarisations (0.00 across c and 1.4 along c). The first transition at that point whose mean Kane energy is 1 eV or more lies 0.09 eV higher.", "The polarisations' onsets lie close together: their spread, from where one reaches 1 per μm to where all do, is 0.05 eV.", "Up to 10 eV, the mean ε₂, smoothed by 0.1 eV, has peaks of 4.4 at 6.5 eV and 5.0 at 8.7 eV.", "Sunlight (AM1.5G) offers 1.7 mA/cm² above the band gap of 3.04 eV, of which a film 500 nm thick on a mirror, with no reflection at its front, absorbs 0.4 by direct transitions. With only the radiative loss of a perfect absorber with that gap, a film's efficiency would be 0.9%. With so indirect a gap a real film also absorbs with a phonon's help, as silicon does, and could be far more efficient."]}, "run_times": {"this_property": ["HSE06 single point with band energies (6 atoms, 100 k-points, bands at 1 k-point): 6 s on 16 vCPUs (AMD EPYC).", "r²SCAN single point with independent-particle optics (6 atoms, 196 k-points, 50 bands, k·p interpolation between the k-points): 34 s on 4 vCPUs (Intel Xeon).", "r²SCAN single point with independent-particle optics (6 atoms, 196 k-points, 1 k-point for the optics, 22 empty bands): 11 s on 4 vCPUs (Intel Xeon).", "Together these used 4.6 vCPU-minutes."]}}